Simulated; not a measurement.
{"formula": "MoO2Br2", "space_group": "Cc", "property": "second-order optical susceptibility", "method": {"name": "r²SCAN perturbation theory to third order, for the electrons at low frequency with the ions held, on the structure from r²SCAN+rVV10", "program": "The DFT code, with our own scripts for the figures over directions", "known_error": "In our tests on 17 crystals with gaps over 1.5 eV in r²SCAN, a main entry was typically 15% from the one measured with infrared light and at worst 3 times it, in NaNO₂, and small entries were far rougher."}, "notes": ["The response has local fields but no excitons, and keeps r²SCAN's own gap, which is about 1.5 eV on its k-mesh, though a mesh can miss the band edges.", "d is half of χ⁽²⁾, in Voigt's notation with x along a, y along b and z normal to both. Symmetry, and Kleinman's at low frequency, gives the entries that aren't listed, and all change sign in the inverted crystal.", "A powder's d is Kurtz and Perry's root mean square over orientations, which ignores phase matching. The largest d is a size, without its sign.", "A direction in square brackets is a lattice vector's.", "The remaining notes are on the crystal's structure and ground state.", "The gap in r²SCAN+rVV10 is typically 20 to 30% too narrow, by our tests."], "structure": {"cell": {"a": 15.43, "b": 3.91, "c": 7.65, "beta": 104.21}, "sites": [["Mo", "4a", 0, 0.0686, 0], ["O", "4a", 0, 0.0111, 0.7742], ["O", "4a", 0, 0.4927, 0.5197], ["Br", "4a", 0.1611, 0.0198, 0.6227], ["Br", "4a", 0.3389, 0.4805, 0.9632]], "relaxed_in": "r²SCAN+rVV10", "starting_structure": "a calculated one from the Materials Project"}, "values": {"powder_d_pm_per_V": 7.55, "largest_d_with_pump_and_harmonic_polarised_alike_pm_per_V": 13.7, "light_polarised_for_that_d": "along [102]", "d_pm_per_V": {"d31": -8.73, "d11": 8.01, "d33": -5.62, "d13": -4.35, "d32": 2.47, "d12": -0.46}, "refractive_indices_for_light_polarised": {"along b": 2.172, "at θ = 13° from z and φ = 180° from x": 2.306, "at θ = 77° from z and φ = 0° from x": 2.436}, "miller_ratio_pm_per_V": 0.093}, "ground_state": {"method": "r²SCAN+rVV10", "program": "dft", "energy_above_hull_meV_per_atom": 0, "magnetic_order": "none"}, "notes_on_the_results": {"notes": ["Miller's ratio is the powder's d over the cube of the mean linear susceptibility. The run bounds its own numerical error at 0.01 pm/V in an entry of d."]}, "run_times": {"this_property": ["r²SCAN DFPT Raman tensors and χ⁽²⁾ with their ground state (10 atoms, 36 k-points, 108-point k-mesh for the density and further k-points of its own for the field's response): 4.3 min on 16 vCPUs (Intel Xeon)."]}}